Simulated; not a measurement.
{"formula": "CuGaTeS", "space_group": "I2_12_12_1", "property": "Pockels effect", "method": {"name": "r²SCAN perturbation theory for χ⁽²⁾, the Raman tensors, the Born charges and the vibrations at Γ, in a clamped cell at 0 K and at low optical frequency", "program": "The DFT code, with our own scripts for combining those by Veithen, Gonze and Ghosez's formula", "known_error": "The error of these figures isn't known, since our tests against measurement counted no such run."}, "notes": ["Copper's filled 3d levels lie too high in r²SCAN, which often makes the gap far too narrow, so the electrons' response may be several times too large.", "The values leave out spin–orbit coupling.", "The remaining notes are on the crystal's structure and ground state.", "r²SCAN puts Cu's and Ag's filled d levels too high, so such a compound's gap is typically 0.6 to 1.1 eV too narrow, and can close."], "caution": "Some of these results are doubtful; see the notes after them.", "structure": {"cell": {"a": 5.652, "b": 5.713, "c": 11.261}, "sites": [["Cu", "4c", 0, 0.25, 0.0992], ["Ga", "4c", 0, 0.25, 0.6142], ["Te", "4a", 0.2303, 0, 0.25], ["S", "4b", 0.25, 0.5079, 0]], "relaxed_in": "r²SCAN", "starting_structure": "a calculated one from the Open Quantum Materials Database"}, "values": {"largest_r_pm_per_V": null, "largest_n3r_pm_per_V": null, "largest_n3r_over_the_permittivity_along_the_field_pm_per_V": null}, "ground_state": {"method": "r²SCAN", "program": "dft", "energy_above_hull_meV_per_atom": 66, "magnetic_order": "none"}, "notes_on_the_results": {"notes": ["This run failed a check, so its figures are only in these notes, as calculated, and aren't given as values. In r²SCAN the least direct gap is only 0.68 eV, under our limit of 0.7 eV, below which a response of third order depends strongly on the gap, and may not be converged.", "The electrons' response keeps r²SCAN's own gap, which is about 0.7 eV on its k-mesh, though a mesh can miss the band edges. The cell is clamped, as above its acoustic resonances, so the part that a piezoelectric strain adds is left out.", "r in pm/V, with its electrons' and its ions' parts in brackets, and x, y and z along a, b and c: r₄₁ = +3.38 (+2.58, +0.81), r₅₂ = +3.10 (+2.52, +0.58), r₆₃ = +2.65 (+2.52, +0.13), and symmetry gives the rest.", "The largest coefficient for any polarisation of the light and direction of the field is 3.57 pm/V, for light polarised at θ = 50° from z and φ = 50° from x, and a field at θ = 64° from z and φ = 37° from x. The clamped permittivity along that field is 12.3.", "Of that coefficient, taken as positive, the electrons give +2.90 pm/V and the ions +0.67. The ions' largest parts come from the vibrations at 244 cm⁻¹ (+0.44 pm/V, with its kinetic energy 81% on S and 15% on Cu) and 296 cm⁻¹ (−0.20 pm/V, with 83% on S and 17% on Ga).", "The electrons' refractive index n at low frequency is 3.150 for light polarised along a, 3.113 along b and 3.117 along c. A field E changes the refractive index n by −n³rE/2.", "The product n³r reaches 109 pm/V, for about the same light and field as r.", "The ratio of n³r to the clamped permittivity along the field reaches 8.85 pm/V, for about the same light and field as n³r. That permittivity is 12.2."]}, "run_times": {"this_property": ["r²SCAN DFPT Raman tensors and χ⁽²⁾ with their ground state (8 atoms, 4×4×4 k-mesh, 8×8×8 k-mesh for the density and further k-points of its own for the field's response): 12 min on 16 vCPUs (AMD EPYC).", "r²SCAN DFPT Γ-point phonons, permittivity and Born charges with their ground state (8 atoms, 200 k-points, further k-points of its own for the field's response): 83 s on 16 vCPUs (AMD EPYC).", "Together these used 3.4 vCPU-hours."]}}